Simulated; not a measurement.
{"formula": "C2H4N6O", "space_group": "Pnn2", "property": "electric field gradients and quadrupole couplings", "method": {"name": "r²SCAN+rVV10", "program": "dft", "known_error": "In our tests on 74 crystals, 83 quadrupole couplings of various elements lay typically 10% from the measured ones, and within 25% four times in five, though small ones can be far off."}, "notes": ["The gradients are for atoms at rest. Vzz is the tensor's principal value of largest size. A coupling is the size of eQVzz/h, for the isotope's tabulated quadrupole moment Q (Stone, IAEA, INDC(NDS)-0833, 2021). A site's number counts its element's sites in the structure's order.", "Our tests had no ²H, and no ¹⁴N in a molecule. Where water or a CH₃, NH₃ or NH₄ group turns, a measured coupling is an average, and can be far smaller.", "The remaining notes are on the crystal's structure and ground state.", "In a crystal of molecules, the gap in r²SCAN+rVV10 was typically 35 to 45% narrower than by G₀W₀ in our tests."], "caution": "Some of these results are doubtful; see the notes after them.", "values": {"sites": {"C1": {"Vzz_1e21_V_per_m2": -1.81, "asymmetry": 0.53}, "C2": {"Vzz_1e21_V_per_m2": 4.1, "asymmetry": 0.73}, "H1": {"Vzz_1e21_V_per_m2": 3.21, "asymmetry": 0.2, "isotope": "2H", "quadrupole_coupling_size_MHz": 0.222, "highest_NQR_line_MHz": 0.177}, "H2": {"Vzz_1e21_V_per_m2": 3.48, "asymmetry": 0.15, "isotope": "2H", "quadrupole_coupling_size_MHz": 0.24, "highest_NQR_line_MHz": 0.189}, "H3": {"Vzz_1e21_V_per_m2": 2.44, "asymmetry": 0.07, "isotope": "2H", "quadrupole_coupling_size_MHz": 0.168, "highest_NQR_line_MHz": 0.129}, "H4": {"Vzz_1e21_V_per_m2": 2.35, "asymmetry": 0.3, "isotope": "2H", "quadrupole_coupling_size_MHz": 0.162, "highest_NQR_line_MHz": 0.134}, "O": {"Vzz_1e21_V_per_m2": -14.6, "asymmetry": 0.18, "isotope": "17O", "quadrupole_coupling_size_MHz": 9.04, "highest_NQR_line_MHz": 2.69}, "N1": {"Vzz_1e21_V_per_m2": -8.65, "asymmetry": 0.39, "Vzz_axis": "at 87° to the line to its nearest atom, an H", "isotope": "14N", "quadrupole_coupling_size_MHz": 4.28, "highest_NQR_line_MHz": 3.63}, "N2": {"Vzz_1e21_V_per_m2": 7.5, "asymmetry": 0.68, "Vzz_axis": "at 47° to its shortest bond (to C)", "isotope": "14N", "quadrupole_coupling_size_MHz": 3.71, "highest_NQR_line_MHz": 3.41}, "N3": {"Vzz_1e21_V_per_m2": -9.55, "asymmetry": 0.33, "Vzz_axis": "at 54° to its shortest bond (to N)", "isotope": "14N", "quadrupole_coupling_size_MHz": 4.72, "highest_NQR_line_MHz": 3.93}, "N4": {"Vzz_1e21_V_per_m2": -11.0, "asymmetry": 0.32, "Vzz_axis": "at 85° to its shortest bond (to C)", "isotope": "14N", "quadrupole_coupling_size_MHz": 5.43, "highest_NQR_line_MHz": 4.51}, "N5": {"Vzz_1e21_V_per_m2": 8.09, "asymmetry": 0.95, "Vzz_axis": "at 48° to its shortest bond (to N)", "isotope": "14N", "quadrupole_coupling_size_MHz": 4.0, "highest_NQR_line_MHz": 3.95}, "N6": {"Vzz_1e21_V_per_m2": -10.9, "asymmetry": 0.97, "Vzz_axis": "at 88° to the line to its nearest atom, an H", "isotope": "14N", "quadrupole_coupling_size_MHz": 5.38, "highest_NQR_line_MHz": 5.33}}}, "structure": {"cell": {"a": 10.138, "b": 11.963, "c": 4.071}, "sites": [["C", "4c", 0.0263, 0.2167, 0], ["C", "4c", 0.2457, 0.5453, 0.2924], ["H", "4c", 0.0365, 0.092, 0.337], ["H", "4c", 0.1228, 0.8593, 0.2444], ["H", "4c", 0.1605, 0.494, 0.3635], ["H", "4c", 0.1783, 0.6631, 0.6395], ["O", "4c", 0.1734, 0.0179, 0.5851], ["N", "4c", 0.0245, 0.8584, 0.2024], ["N", "4c", 0.0323, 0.6968, 0.8523], ["N", "4c", 0.0618, 0.3543, 0.6696], ["N", "4c", 0.1543, 0.2183, 0.9043], ["N", "4c", 0.1735, 0.3058, 0.6935], ["N", "4c", 0.25, 0.1418, 0.9675]], "relaxed_in": "r²SCAN+rVV10", "starting_structure": "a measured one from the Crystallography Open Database"}, "ground_state": {"method": "r²SCAN+rVV10", "program": "dft", "energy_above_hull_meV_per_atom": 312, "magnetic_order": "none"}, "notes_on_the_results": {"notes": ["By Löwdin's projections, N3's p orbital along the axis of Vzz holds 1.48 electrons, and the two across it 1.05 each on average; N4's p orbital along the axis of Vzz holds 1.56 electrons, and the two across it 1.09 each on average; N6's p orbital along the axis of Vzz holds 1.65 electrons, and the two across it 1.16 each on average. These counts move charge from anions to cations, so they compare only between sites with like neighbours, and to about 0.03 electron. In our tests such counts followed large changes of a gradient, but not always those of about 10%.", "Where the asymmetry is near 1, Vzz's sign and axis say little."]}, "run_times": {"this_property": ["r²SCAN+rVV10 single point with electric field gradients (52 atoms, 84 k-points): 13 s on 16 vCPUs (AMD EPYC).", "r²SCAN+rVV10 single point (52 atoms, 84 k-points): 27 s on 16 vCPUs (AMD EPYC).", "Together these used 11 vCPU-minutes."]}}